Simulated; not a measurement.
{"formula": "ScNb2Ru3", "space_group": "P4/mmm", "property": "Bader charges", "method": {"name": "r²SCAN, with Bader's analysis of the density", "program": "our DFT code", "known_error": "In our tests on over 100 crystals, our DFT code's and VASP's mean charges of an element differed by 0.01 e in the median, and by about 0.3 e at most, in perchlorates, where our DFT code's match a calculation with all the electrons."}, "notes": ["Sites are numbered by element in the order of the structure's list, and are given only where an element's atoms differ by 0.05 e or more.", "A Bader charge is not an oxidation state: in a salt it's usually smaller, and in an alloy it also counts how the atoms share the space.", "Our own script averages the atoms' charges, and gives any maximum of the density on a bond between two like atoms of a non-metal or metalloid to those atoms.", "Electrons between the atoms, as in an electride, count as an atom's unless the density has a maximum there."], "caution": "The crystal's structure or ground state is in some doubt; see the notes after the results.", "structure": {"cell": {"a": 3.166, "c": 9.542}, "sites": [["Sc", "1a", 0, 0, 0], ["Nb", "2g", 0, 0, 0.3336], ["Ru", "1d", 0.5, 0.5, 0.5], ["Ru", "2h", 0.5, 0.5, 0.1752]], "relaxed_in": "r²SCAN", "starting_structure": "a calculated one from the Alexandria database"}, "values": {"mean_charges_e": {"Sc": 1.53, "Nb": 1.18, "Ru": -1.29}, "charges_of_unlike_sites_e": {"Ru1": -1.14, "Ru2": -1.37}, "mean_basin_volumes_Å3": {"Sc": 9.9, "Nb": 13.2, "Ru": 19.8}}, "ground_state": {"method": "r²SCAN", "program": "our DFT code", "energy_above_hull_meV_per_atom": 30, "magnetic_order": "ferromagnetic", "kind_of_order_is_decided_in_this_method": false}, "notes_on_the_results": {"notes": ["The remaining notes are on the crystal's structure and ground state.", "The magnetic order is undecided, since the lowest states are too close to rank with confidence. DFT often gives a metal weak moments that the real one lacks, so this one's may not be real."]}, "run_times": {"this_property": ["Our DFT code, r²SCAN single point with Bader charges (6 atoms, 968 k-points, spin-polarised): 58 s on 4 vCPUs (AMD EPYC)."]}}